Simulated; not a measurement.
{"formula": "Sc4Ag3", "space_group": "I4/mmm", "property": "magnetic ground state among collinear orders", "method": {"name": "r²SCAN", "program": "dft", "known_error": "On metals with no moment on V to Ni or in an f shell in our tests, it told rightly whether a magnet has a net moment or is an antiferromagnet in 4 of 7, gave moments to 7 of 18 that have no magnetic order, and made weak magnets' moments several times too large. Its competing phases and elements may have used any of our builds. Put on one zero, their energies agreed within 0.13 meV per atom in nine of ten, but about one magnetic run in fifty ended in another state."}, "notes": ["The moments are spins alone, and a site's is that within a sphere whose radius is about 0.4 of its atom's shortest bond.", "A label such as Sc1 counts that element's sites, in the structure's order.", "The polarisation is averaged over about 0.1 eV.", "r²SCAN can give a metal moments that are too large, or that the real one lacks, and can choose the wrong order."], "caution": "Some of these results are doubtful; see the notes after them.", "values": {"magnetic_order": "ferromagnetic", "kind_of_order_is_decided_in_this_method": false, "net_moment_μB_per_formula_unit": 2.9, "magnetisation_T": 0.23, "site_moments_μB": {"Sc1": 0.35, "Sc2": 0.47, "Ag1": 0.04}, "spin_polarisation_at_fermi_level_percent": 30, "list_of_orders": [{"order": "parallel spins", "energy_meV_per_magnetic_atom": 0}, {"order": "spins opposed in none of the Sc1–Sc2 pairs at 3.22 Å, none of the Sc2–Sc2 pairs at 3.35 Å and all of the Sc1–Sc1 pairs at 5.11 Å", "energy_meV_per_magnetic_atom": 2.5}, {"order": "spins opposed in none of the Sc1–Sc2 pairs at 3.22 Å, all of the Sc2–Sc2 pairs at 3.35 Å and none of the Sc1–Sc1 pairs at 5.11 Å", "energy_meV_per_magnetic_atom": 14.5}]}, "structure": {"cell": {"a": 3.487, "c": 23.963}, "sites": [["Sc", "4e", 0, 0, 0.1566], ["Sc", "4e", 0, 0, 0.4301], ["Ag", "2a", 0, 0, 0], ["Ag", "4e", 0, 0, 0.2825]], "relaxed_in": "r²SCAN", "starting_structure": "a calculated one from the Alexandria database"}, "ground_state": {"method": "r²SCAN", "program": "dft", "energy_above_hull_meV_per_atom": 47}, "notes_on_the_results": {"notes": ["By their coarse meshes of k-points, the list's energies can be several meV off.", "The magnetic order is undecided, since the lowest states are too close to rank with confidence. One of them has opposed spins and no net moment, and the values are for another.", "This is the lowest state found from 19 collinear starts. The list's distances and energies, per Sc, are from rougher runs with fewer k-points, on the structure relaxed from parallel spins. With the full k-points, and relaxed only where that promised a gain, the best other state lies 1.3 meV per Sc higher. The list leaves out further states, from +19.3 up."]}}